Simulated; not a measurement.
{"formula": "ErPO4", "space_group": "I4_1/amd", "property": "point defect", "of": {"defect": "Mg on Er's site"}, "method": {"name": "DD-RSH-CAM supercell at one k-point, with the atoms held where r²SCAN left them after a search in PBEsol, and corrected for its size", "program": "VASP 6.6.1, with our DFT code for the band gap and the permittivities, and pydefect 0.10.1 for the correction", "known_error": "Four deep acceptors' levels were 0.4 to 1.2 eV deeper than measured."}, "notes": ["Charges from +1 to −1 were calculated, in a supercell of 72 atoms whose images lie 9.7 Å apart. There, at one mean-value k-point, away from Γ, VASP relaxed eight defect structures with PBEsol, and then, with r²SCAN, the best at each charge that the defect held. A relaxation stops, often at its first step in the second functional, once it is predicted to gain under 4 meV more in the first or 8 meV in the second, and that gain is counted. One that runs out of steps may have up to 50 meV left. The size correction (after Kumagai and Oba) uses a static permittivity of 8.0 to 9.2 by axis.", "Only the nearest neighbours are listed, so longer bonds may be left out.", "In our tests on nine oxides of Zn, Cd or main-group metals, DD-RSH-CAM's gap was always wider than the measured one, by 0.7 eV on average. So this gap may be too wide, and levels may lie nearer one edge or both than is given.", "The remaining notes are on the crystal's structure and ground state.", "Er is calculated as trivalent, with its 4f electrons held in the core, so their moment and levels are left out. Its PAW file is pslibrary's, regenerated with an added f projector that was set by agreement with VASP.", "The gap in r²SCAN is usually too narrow, but the 4f levels that are left out, above all Pr's and Tb's, can really lie inside a wide gap, and make the real one narrower still."], "caution": "Some of these results are doubtful; see the notes after them.", "structure": {"origin_choice": 2, "cell": {"a": 6.835, "c": 5.971}, "sites": [["Er", "4a", 0, 0.75, 0.125], ["P", "4b", 0, 0.25, 0.375], ["O", "16h", 0, 0.0741, 0.2138]], "relaxed_in": "r²SCAN", "starting_structure": "a measured one from the Crystallography Open Database"}, "values": {"host_band_gap_eV": 10.12, "stable_charges": [0, -1], "further_charges_may_be_stable": true, "transition_levels": [{"charges": "0/-1", "above_valence_band_eV": 2.03, "below_conduction_band_eV": 8.08}]}, "ground_state": {"method": "r²SCAN", "program": "our DFT code", "energy_above_hull_meV_per_atom": 0, "magnetic_order_without_4f_moments": "none"}, "notes_on_the_results": {"notes": ["VASP then ran DD-RSH-CAM on three of the defect's structures and on the perfect cell, with the atoms held. Those are the states that were stable in r²SCAN or might become so, and the hybrid hasn't tested any other charge. The valence-band top is the perfect cell's highest level, moved by r²SCAN's step from its k-point to the true top, and the gap of 10.1 eV is DD-RSH-CAM's by our DFT code. The 4f electrons of Er are held in the core, so any band edge, level or trapping that they would bring is left out. DD-RSH-CAM's share of exact exchange falls from 100% at short range to 32% at long range, which is the inverse of the crystal's electronic permittivity, and is half way between at 0.3 Å.", "As the Fermi level rises through the gap, the defect's charge goes from 0 to −1. (0/−1) lies 2.03 eV above the valence-band top and 8.08 eV below the conduction-band bottom. No positive state was found to be stable in the gap (but no starting structure put a second hole into the first one's distortion).", "Counting from the valence-band top, the study from r²SCAN's energies, in HSE06's gap of 8.1 eV, has (0/−1) at 1.32 eV. That puts (0/−1) 6.77 eV below HSE06's conduction-band bottom. That study's energy at a charge of 0 isn't plain r²SCAN's, whose self-interaction tends to spread a carrier. The trapped hole's energy is taken from its orbital, as calculated in the same structure without that carrier.", "At a charge of −1, it has 8 O at 2.23 to 2.36 Å, where Er had 8 O at 2.28 to 2.35 Å. At a charge of 0, with one unpaired electron and 74% of the atoms' spin on one O, it has 7 O at 2.13 to 2.45 Å, where Er had 8 O at 2.28 to 2.35 Å (of which 1 O is now 2.67 Å away).", "At a charge of 0, DD-RSH-CAM leaves a force of 2.0 eV/Å, net of any in the perfect cell, on an atom, so that state might gain up to some tenths of an eV by relaxing. With self-interaction taken out, the study in r²SCAN traps a hole 1.32 eV from the valence-band top, at a charge of 0. Methods can differ by half an eV or more on such a carrier, even on one structure.", "The remaining notes are on the crystal's structure and ground state.", "Learned potentials relaxed some other structures of this formula and put them higher, and DFT didn't calculate them, so one may still be lower."]}, "run_times": {"this_property": ["Our DFT code, r²SCAN DFPT permittivity and Born charges with their ground state (12 atoms, 4×4×4 k-mesh): 77 s on 4 vCPUs (Intel Xeon).", "Our DFT code, RPA@r²SCAN dielectric matrix at one q-point with its ground state (12 atoms, 4 k-points, 1,252 empty bands, 150 eV screening cutoff): 31 s on 16 vCPUs (Intel Xeon).", "Our DFT code, DD-RSH-CAM single point (12 atoms, 32 k-points): 11 s on 16 vCPUs (AMD EPYC).", "Our DFT code, DD-RSH-CAM's screened stand-in single point with band energies (12 atoms, 32 k-points, bands at 1 k-point): 20 s on 16 vCPUs (AMD EPYC).", "Our DFT code, r²SCAN single point (12 atoms, 4×4×4 k-mesh): 5 s on 4 vCPUs (Intel Xeon 6975P-C).", "Our DFT code, HSE06 single point with band energies (12 atoms, 32 k-points, bands at 1 k-point): 18 s on 16 vCPUs (AMD EPYC).", "Our DFT code, r²SCAN single point with band energies (12 atoms, 5×5×5 k-mesh, bands at 4 k-points): 6 s on 4 vCPUs (AMD EPYC).", "Our DFT code, r²SCAN DFPT Γ-point phonons, permittivity and Born charges with their ground state (12 atoms, 4×4×4 k-mesh): 47 s on 16 vCPUs (AMD EPYC).", "pydefect, finite-size charge corrections, 17 runs: 2 to 4 s each on 4 vCPUs (AMD EPYC), summing to 41 s.", "Its runs, timed or not, include those on the perfect crystal, and the semilocal search for the defect's structures."]}}